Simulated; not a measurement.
{"formula": "Sc5Si3", "space_group": "P6_3/mcm", "property": "barrier to an atom's migration", "of": {"atom": "Sc", "mechanism": "vacancy", "path": "the easiest"}, "method": {"name": "r²SCAN in a supercell, on paths from nudged elastic bands in the learned potential PET-MAD", "program": "The DFT code, with UPET 0.3.1 and ASE 3.30 for the paths", "known_error": "For vacancies in eight pure metals in our tests, plain r²SCAN missed measured barriers by 0.12 eV on average."}, "notes": ["The barrier is the least energy, above the lowest form of one isolated vacancy, at which the hops that were found join into an endless path. The energy to make the vacancy, its binding to other defects, and zero-point motion are left out.", "The supercell has 48 atoms and repeats every 9.8 Å, with the crystal's lattice held. The vacancy is neutral, since the crystal is a metal.", "The potential's own values and the size corrections come from structures that the learned potential PET-MAD relaxed and DFT didn't. The potential was trained on r²SCAN.", "Only hops between Sc's own sites were tried, though in an alloy a path through another element's may be lower.", "Each energy has its own size correction, for the strain between the defect and its periodic copies, which the potential finds in a cell of 192 atoms.", "An element's sites are numbered in the order in which the structure lists them.", "Fixed settings of the search for hops, unless a run says otherwise: BFGS relaxes the defect's forms to 0.015 eV/Å or for 150 steps, whichever comes first. A band starts with 5 to 9 images between its ends, and has springs of 1 eV/Å² and the improved tangent. FIRE moves it to 0.3 eV/Å or for 25 steps, and then, with its top image climbing and looser limits for the others, to 0.04 eV/Å or for 80 steps. A band that passes a resting place is split there. A top image that hasn't settled is then moved on its own, by BFGS. A hop is given up if its ends relax to other places, if over 0.12 eV/Å is left on its top image, or if an atom jumps over 2.2 Å between images. In a larger cell BFGS relaxes each form and saddle to 0.01 eV/Å or for 110 steps, with a saddle kept from moving along its band. Any band still running 120 minutes into the search is stopped, and so is any relaxation at 180 minutes.", "Fixed settings of DFT's correction of a hop: it takes up to 10 quasi-Newton steps, which start from the potential's force constants and move no atom over 0.2 Å. They end once the next is predicted to change the energy by under 0.02 eV, or 0.06 after the last that is allowed, and that change is added. A saddle whose first forces reach 0.15 eV/Å (rms) is also tested by a step off it, if any step is left."], "caution": "Some of these results are doubtful; see the notes after them.", "values": {"barrier_eV": 1.28, "path_crosses_the_crystal": "along c", "hops_calculated_in_DFT": [{"between": "Sc1 and Sc1", "length_Å": 2.92, "direction": "along c", "saddle_above_the_lowest_form_eV": 1.28}], "energy_above_the_lowest_form_eV": {"Sc1": 0.0, "the form that turned up along a path": 0.11}, "neighbours_of_the_moving_atom": {"at_the_limiting_saddle": "3 Si at 2.63 Å and 3 Sc at 3.09 Å", "nearest_other_atom_there": "Si at 3.67 Å", "nearest_Si_there_had_they_not_moved": "2.43 Å", "nearest_Si_when_it_is_on_its_lattice_site": "6 at 2.83 Å"}, "size_correction_in_the_barrier_eV": -0.05, "by_the_learned_potential_alone": {"barrier_eV": 1.2, "energies_along_the_limiting_hop_without_size_correction_eV": [0.0, 0.34, 0.98, 1.35, 1.06, 0.45, 0.08], "limiting_hop_bows_by_Å": 0.0}}, "structure": {"cell": {"a": 7.889, "c": 5.833}, "sites": [["Sc", "4d", "1/3", "2/3", 0], ["Sc", "6g", 0.2421, 0, 0.25], ["Si", "6g", 0.6058, 0, 0.25]], "relaxed_in": "r²SCAN", "starting_structure": "a calculated one from the Materials Project"}, "ground_state": {"method": "r²SCAN", "program": "dft", "energy_above_hull_meV_per_atom": 0, "magnetic_order": "none"}, "notes_on_the_results": {"notes": ["As the potential relaxes it, without DFT, the vacancy can rest in several forms. The lowest turned up only along one of the paths, and is at Sc1. Another, which is as low, is at Sc1 too, with the atoms round it relaxed differently. Another, which is 0.37 eV higher, is at Sc2.", "On the potential's vacancy and saddle, r²SCAN found forces of 0.09 eV/Å (rms). Relaxing them in r²SCAN moved atoms by up to 0.05 Å. That took 1 step for the vacancy and 1 step for the saddle.", "No barrier is given for all three directions, since the lowest path that was found between Sc's own sites needs a hop of 3.38 Å, while Si's lie 2.72 Å from them, so that a cycle of jumps through those, which isn't tried, may be lower.", "In the supercell the potential has 1.35 eV for the saddle that limits its own easiest path, and on the same structures, with no atom moved, a second potential, PET-OMat, has 1.40 eV.", "The search follows a limited number of forms and hops, and can miss a lower path. Of 6 candidate hops, 4 were followed to a saddle.", "The remaining notes are on the crystal's structure and ground state.", "Learned potentials relaxed some other structures of this formula and put them higher, and DFT didn't calculate them, so one may still be lower."]}, "run_times": {"this_property": ["The learned potential PET-MAD, relaxations and nudged elastic bands for a vacancy's hops (47 atoms, at least 4 paths, minima and saddles relaxed again with 191 atoms): 1.7 min on 16 vCPUs (Intel Xeon).", "The learned potential PET-MAD, finite-difference Hessian to precondition DFT's steps, 3 runs (47 atoms): 29 to 34 s each on 4 vCPUs (Intel Xeon), summing to 95 s.", "r²SCAN single point, 6 runs (47 atoms, 54 k-points): 23 to 84 s each on 16 vCPUs (AMD EPYC), summing to 5.5 min.", "Together these used 2.0 vCPU-hours."]}}